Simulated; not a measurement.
{"formula": "CaSe", "space_group": "Fm-3m", "property": "point defect", "of": {"defect": "Eu on Ca's site"}, "method": {"name": "HSE06 supercell at one k-point, with the atoms held where r²SCAN+rVV10 left them after a search in PBEsol, and corrected for its size", "program": "VASP 6.6.1, with our DFT code for the band gap and the permittivities, and pydefect 0.10.1 for the correction", "known_error": "Levels of a 4f shell weren't checked against measurement, but in r²SCAN Eu's lay 1.1 and 2.9 eV nearer the valence band, in two crystals, than an empirical model of spectra puts them."}, "notes": ["Charges from +3 to −1 were calculated, in a supercell of 54 atoms whose images lie 12.5 Å apart. There, at one mean-value k-point, away from Γ, VASP relaxed 16 defect structures with PBEsol, and then, with r²SCAN+rVV10, the best at each charge that the defect held. A relaxation stops, often at its first step in the second functional, once it is predicted to gain under 4 meV more in the first or 8 meV in the second, and that gain is counted. One that runs out of steps may have up to 50 meV left. The size correction (after Kumagai and Oba) uses a static permittivity of 10.8.", "Where Eu has a partly filled d or f shell, its levels are less sure, since its structures and spins come from semilocal functionals, and a hybrid too can misplace such a shell. Spin–orbit coupling is left out, though it is strong in the f shell of Eu.", "Each charge's spin was set by Hund's rule. Only the nearest neighbours are listed, so longer bonds may be left out.", "The remaining notes are on the crystal's structure and ground state.", "The gap in r²SCAN+rVV10 is typically 20 to 30% too narrow, by our tests."], "caution": "Some of these results are doubtful; see the notes after them.", "values": {"host_band_gap_eV": 2.97, "stable_charges": [1, 0], "transition_levels": [{"charges": "+1/0", "above_valence_band_eV": 0.69, "below_conduction_band_eV": 2.27}]}, "structure": {"cell": {"a": 5.908}, "sites": [["Ca", "4a", 0, 0, 0], ["Se", "4b", 0.5, 0.5, 0.5]], "relaxed_in": "r²SCAN+rVV10", "starting_structure": "a measured one from the Crystallography Open Database"}, "ground_state": {"method": "r²SCAN+rVV10", "program": "our DFT code", "energy_above_hull_meV_per_atom": 0, "magnetic_order": "none"}, "notes_on_the_results": {"notes": ["VASP then ran HSE06 on two of the defect's structures and on the perfect cell, with the atoms held. Those are the states that were stable in r²SCAN or might become so, with any other spin that lay lowest in PBEsol but that neither of the two could hold, and the hybrid hasn't tested any other charge. The valence-band top is the perfect cell's highest level, moved by r²SCAN's step from its k-point to the true top, and the gap of 3.0 eV is HSE06's by our DFT code.", "As the Fermi level rises through the gap, the defect's charge goes from +1 to 0. (+1/0) lies 0.69 eV above the valence-band top and 2.27 eV below the conduction-band bottom. No negative state was found to be stable in the gap.", "Counting from the valence-band top, the study from r²SCAN+rVV10's energies, in the same gap, has (+1/0) at 0.88 eV.", "At a charge of +1, with six unpaired electrons and 97% of the atoms' spin on one Eu, it has 6 Se at 2.94 Å, where Ca had 6 Se at 2.95 Å. At a charge of 0, with seven unpaired electrons and 99% of the atoms' spin on one Eu, it has 6 Se at 2.98 Å, where Ca had 6 Se at 2.95 Å.", "HSE06 often makes so wide a gap too narrow, by a few tenths of an eV or, in the widest, by over 2 eV, so levels may lie further from one edge or both than is given, and one just inside the true gap may be missed."]}, "run_times": {"this_property": ["Our DFT code, r²SCAN single point, 2 runs (2 atoms): 4 s (6×6×6 k-mesh) and 4 s (9×9×9 k-mesh) on 4 vCPUs (AMD EPYC).", "Our DFT code, r²SCAN single point with band energies, 2 runs (2 atoms, 6×6×6 k-mesh): 4 s (bands at 46 k-points) and 4 s (bands at 6 k-points) on 4 vCPUs (AMD EPYC).", "Our DFT code, HSE06 single point (2 atoms, 6×6×6 k-mesh): 4 s on 16 vCPUs (AMD EPYC).", "Our DFT code, r²SCAN single point with band energies (2 atoms, 7×7×7 k-mesh, bands at 4 k-points): 4 s on 4 vCPUs (AMD EPYC).", "Our DFT code, r²SCAN DFPT Γ-point phonons, permittivity and Born charges with their ground state (2 atoms, 6×6×6 k-mesh, further k-points of its own for the field's response): 11 s on 4 vCPUs (AMD EPYC).", "pydefect, finite-size charge corrections, 17 runs: 2 to 4 s each on 4 vCPUs, summing to 45 s.", "Its runs, timed or not, include those on the perfect crystal, and the semilocal search for the defect's structures."]}}